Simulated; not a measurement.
{"formula": "YZn4Si2", "space_group": "Cmmm", "property": "optical response and colour of a metal", "method": {"name": "r²SCAN", "program": "dft", "known_error": "In our tests on 21 metals, its reflectance near 633 nm missed the measured one by 4 percentage points in the median, but by 19 to 28 in copper, TiN and AuAl₂, and in an earlier test by 38 in VN."}, "notes": ["The spectrum is that of independent particles, without local fields or spin–orbit coupling. The free electrons' damping isn't calculated, but taken as 0.1 eV. The transitions between bands are smeared by 0.1 eV, and their lifetimes, which would smooth peaks and dips, are left out.", "A reflectance is a flat surface's at normal incidence, and the colour is that of its mirror reflection in daylight. They and ε are means over polarisations. The film is free-standing and has that mean ε, and the sunlight is AM1.5G. The sphere is far smaller than the wavelength, and a value for a range is a mean over photon energy.", "The lowest plasmon is taken as the first energy at which ε₁ rises through zero with an ε₂ under 2, or under 5 if that zero is sharp. The strongest peak of energy loss can lie far higher. Over 8 eV ε₁ often grazes zero, so the plasmon can be many eV wide, and another zero could have counted. Its energy hasn't been tested against measurement."], "values": {"unscreened_plasma_energy_of_free_electrons_eV": 5.05, "least_unscreened_plasma_energy_over_polarisations_eV": 4.46, "polarisation_of_plasmon_and_onset": "along b", "lowest_plasmon_eV": 14.6, "interband_onset_eV": null, "reflectance_percent": {"450 nm": 59, "550 nm": 62, "633 nm": 64, "650 nm": 64}, "permittivity_at_633_nm": {"ε1": -6.7, "ε2": 28}, "interband_ε2": {"0.5 eV": 63, "0.75 eV": 54, "1 eV": 49, "1.25 eV": 44, "1.5 eV": 34, "2 eV": 27, "3 eV": 18, "5 eV": 7.4}, "plasmonic_quality_−ε1/ε2_at_633_nm": 0.24, "colour_CIELAB": {"L*": 83, "a*": 0, "b*": 3, "C*": 3}, "sunlight_absorbed_by_an_opaque_piece_percent": 34, "daylight_through_a_10_nm_film_percent": 16, "width_of_hyperbolic_range_eV": 0.0, "absorption_of_a_small_sphere_in_water_um2_per_um3": {"400 to 700 nm": 12, "700 to 1350 nm": 3.7}, "mean_interband_ε2_from_800_to_2500_nm": 48}, "structure": {"cell": {"a": 3.975, "b": 14.554, "c": 3.971}, "sites": [["Y", "2a", 0, 0, 0], ["Zn", "4i", 0, 0.3111, 0], ["Zn", "4j", 0, 0.1838, 0.5], ["Si", "4j", 0, 0.4193, 0.5]], "relaxed_in": "r²SCAN", "starting_structure": "a calculated one from the Alexandria database"}, "ground_state": {"method": "r²SCAN", "program": "dft", "energy_above_hull_meV_per_atom": 91, "magnetic_order": "none"}, "notes_on_the_results": {"notes": ["The free electrons' plasma energy is 5.05 eV (4.8 along a, 5.8 along b and 4.5 along c). The plasmon is given for light polarised along b, where the crystal conducts best. With the transitions between bands, the lowest plasmon lies at 14.60 eV, where that polarisation's ε₁ rises through zero and ε₂, with the free electrons' part, is 0.49.", "For light polarised along b, the ε₂ of the transitions between bands is already over 1 at 0.3 eV, the lowest energy that is looked at, so no onset is given. A clear window, in which it stays under 1 just above the plasmon, is looked for only where the plasmon lies under 5 eV.", "At 633 nm, by axis, ε is −7.8 + 25i along a, −13 + 33i along b and 1.0 + 27i along c. Depending on the polarisation, it reflects 63% along a, 69% along b and 58% along c, a contrast of 11 points.", "The absorption of a small sphere of it in water has no strong, clear peak between 0.5 and 5 eV, but rises to 48 μm² per μm³ by 5 eV. The sphere's plasmon needs ε₁ near −3.5 and a small ε₂.", "From 1.79 eV to 2.16 eV, ε₁ is negative for one polarisation and positive for another, and that is the widest of several such stretches. But to count as hyperbolic it has to be larger in size than ε₂ in both, and no such range is 0.05 eV wide. Within that stretch it comes nearest at 1.96 eV, where ε is −7.8 + 24i along a, −13 + 33i along b and 1.0 + 27i along c."]}, "run_times": {"this_property": ["r²SCAN single point with independent-particle optics (7 atoms, 512 k-points, 256-point k-mesh for the optics, 75 bands, k·p interpolation between the k-points): 73 s on 4 vCPUs (AMD EPYC)."]}}